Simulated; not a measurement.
{"material": "amorphous In₅₄Sn₄₆ oxide", "family": "amorphous oxide semiconductors", "design": {"base": "Sn", "second": "In", "second_percent": 54, "third": null, "third_percent": 0, "fourth": null, "fourth_percent": 0}, "nominal_atomic_percent": {"In": 19.78, "O": 63.37, "Sn": 16.85}, "method": "One cell of this glass, which learned potentials quenched from the melt and DFT then relaxed. One cell's values scatter about the glass's. Springs kept the hot anions from pairing. So fast a quench leaves more disorder than a real glass has, and the composition may really crystallise or unmix. VASP then calculated the cells in r²SCAN+rVV10 at one k-point, without spin. A cell counts as relaxed if no force is over 0.15 eV/Å. A learned potential proposes how the ions follow a strain or a field, and directions in which it slides are pinned. That can leave one cell's modulus a fifth too high. The moduli are Voigt's averages, an upper bound. Neighbours are counted within 1.32 times the cation's usual distance to its three nearest anions, and their means are over the cations. The mean bond length averages each kind of bond's median. The formation energy is from the elements' crystals and molecules, whose runs had their own cutoff and k-meshes, with no correction. The electrons' responses are plain r²SCAN's. ε∞ is from our DFT code, by perturbation theory on a 3×3×3 mesh, with the cells as VASP had relaxed them. The ions' part of κ is VASP's, with Born charges from a finite field at one k-point. The spectrum is VASP's, of independent electrons on a 3×3×3 mesh, with the empty bands raised by HSE06's shift. Tauc's line is fitted where α is 30,000 to 200,000 per cm, and no gap is given where it ends well below the cells' lowest transitions. The index is at 633 nm, from our DFT code's ε∞, with that spectrum's dispersion.", "check_against_measurements": {"summary": "Against measurements on dense films and bulk glasses of oxides and oxynitrides, this method's mean error, and its root-mean-square error in a change, were: density 1% low and 5% (45 cases); Young's modulus 18% low and 21% (29 cases); index 1% high and 3% (34 cases); dielectric constant κ 3% low and 37% (76 cases); Tauc gap 13% low and 23% (31 cases, and 1 with no value). Over amorphous materials of all sorts, they were 1% high and 2% for 50 bond lengths, and 1% high and 13% for 53 coordination numbers. No formation energy or thermal conductivity was compared. Those cases had ε∞ from VASP's finite field at one k-point, so the index and κ with our DFT code's ε∞ haven't been compared with measurements.", "properties": {"density": {"bar": "met", "least_change_taken_as_resolved": "12%"}, "Young's modulus": {"bar": "missed, with an error in a change of 21% (23% among films), against a bar of 11% and 64% for predicting no change", "least_change_taken_as_resolved": "26%"}, "refractive index": {"bar": "missed, with an error in a change of 4.1% among films, against a bar of 3.5% and 19% for predicting no change", "least_change_taken_as_resolved": "7%"}, "dielectric constant κ": {"bar": "missed, with an error in a change of 37% (45% among films), against a bar of 15% and 90% for predicting no change", "least_change_taken_as_resolved": "57%"}, "mean bond length": {"bar": "missed, with an error in a change of 2.7% among films, against a bar of 2% and 22% for predicting no change", "least_change_taken_as_resolved": "4%"}, "mean coordination number": {"bar": "missed, with an error in a change of 13% (15% among films), against a bar of 10% and 69% for predicting no change", "least_change_taken_as_resolved": "17%"}}}, "atoms_in_the_cell": {"In": 20, "O": 64, "Sn": 17}, "density_g_per_cm3": 6.571, "youngs_modulus_gpa": 108.49, "mean_coordination": 5.649, "mean_bond_length_angstrom": 2.106, "formation_energy_ev_per_atom": -1.77, "static_dielectric_constant": 15.38, "refractive_index": 2.131, "bulk_modulus_gpa": 112.243, "shear_modulus_gpa": 40.514, "electronic_dielectric_constant": 4.292, "hse06_gap_between_levels_at_gamma_ev": 2.381, "failures": [], "structure_from_the_learned_potential": {"cubic_cell_side_angstrom": 11.069, "positions_angstrom": {"In": [[1.277, 7.212, 3.969], [5.007, 0.668, 7.493], [10.818, 6.34, 9.52], [5.636, 11.014, 11.015], [2.716, 7.39, 0.807], [1.404, 0.931, 7.136], [5.715, 5.68, 0.532], [4.288, 9.232, 5.256], [6.823, 6.26, 4.692], [7.941, 8.398, 10.269], [1.503, 2.874, 9.743], [1.498, 8.163, 7.175], [0.015, 9.03, 0.714], [2.663, 10.267, 9.566], [6.605, 8.903, 2.401], [7.701, 2.838, 2.175], [3.456, 4.708, 3.589], [8.626, 6.218, 1.588], [7.295, 5.371, 8.216], [7.827, 0.438, 4.727]], "O": [[8.65, 2.24, 0.387], [7.984, 4.222, 3.907], [3.432, 3.501, 10.481], [4.239, 6.801, 10.63], [8.091, 9.527, 8.361], [7.544, 10.01, 0.536], [8.743, 9.801, 5.698], [8.041, 7.261, 6.164], [7.936, 1.995, 6.128], [1.247, 2.506, 0.849], [5.387, 4.794, 4.294], [2.733, 8.36, 2.67], [9.317, 5.767, 8.162], [8.199, 10.113, 3.175], [7.195, 0.704, 9.783], [10.826, 8.306, 2.652], [0.343, 2.819, 7.995], [1.772, 0.39, 3.197], [3.703, 0.758, 0.783], [0.952, 7.395, 10.852], [5.269, 8.341, 6.987], [7.373, 4.618, 1.148], [10.409, 0.554, 6.638], [1.059, 10.1, 8.068], [9.568, 2.001, 3.286], [3.57, 2.632, 3.125], [2.893, 8.263, 8.722], [5.972, 2.169, 0.696], [1.931, 5.843, 2.231], [4.256, 10.78, 3.768], [8.299, 3.379, 8.632], [0.549, 4.638, 10.485], [10.52, 0.073, 1.199], [7.062, 4.788, 6.294], [10.916, 8.216, 5.361], [0.76, 6.005, 7.322], [0.748, 3.361, 3.213], [6.173, 10.652, 6.058], [3.286, 11.063, 6.299], [9.789, 0.897, 9.077], [9.863, 9.645, 10.205], [10.383, 3.592, 5.962], [2.568, 8.111, 5.445], [1.904, 2.315, 5.637], [2.452, 1.17, 8.958], [6.865, 7.374, 0.966], [6.129, 4.49, 9.852], [10.4, 5.88, 4.65], [2.09, 9.679, 0.428], [5.479, 2.357, 8.6], [4.746, 10.375, 9.189], [2.582, 3.909, 8.004], [6.674, 7.243, 9.097], [2.095, 5.279, 4.996], [4.851, 2.213, 5.842], [6.634, 1.836, 3.665], [4.922, 9.547, 1.315], [10.013, 4.786, 2.079], [10.522, 8.104, 7.961], [8.208, 7.291, 3.349], [5.858, 8.175, 4.28], [4.307, 4.638, 1.646], [4.844, 5.666, 7.842], [9.385, 7.06, 10.94]], "Sn": [[3.169, 10.3, 2.1], [0.287, 1.473, 2.401], [7.098, 2.672, 10.053], [0.756, 4.439, 1.39], [4.06, 2.684, 1.146], [7.149, 8.993, 6.714], [8.973, 0.328, 10.884], [9.992, 3.983, 4.038], [9.995, 6.65, 6.496], [9.513, 2.286, 7.43], [10.046, 10.136, 8.102], [1.289, 4.147, 6.494], [3.398, 1.333, 4.657], [4.365, 3.988, 8.762], [9.441, 8.753, 4.051], [4.692, 7.455, 8.717], [6.492, 3.241, 5.176]]}}, "structure_relaxed_by_dft": {"cubic_cell_side_angstrom": 11.05, "positions_angstrom": {"In": [[1.3, 7.203, 3.964], [5.014, 0.662, 7.488], [10.804, 6.319, 9.492], [5.616, 11.002, 10.992], [2.705, 7.371, 0.806], [1.401, 0.93, 7.116], [5.678, 5.672, 0.537], [4.289, 9.223, 5.236], [6.798, 6.248, 4.693], [7.914, 8.38, 10.263], [1.522, 2.86, 9.716], [1.5, 8.155, 7.159], [0.042, 9.055, 0.723], [2.662, 10.25, 9.55], [6.596, 8.907, 2.396], [7.648, 2.825, 2.19], [3.449, 4.681, 3.581], [8.602, 6.189, 1.578], [7.329, 5.378, 8.224], [7.898, 0.466, 4.732]], "O": [[8.616, 2.232, 0.415], [7.975, 4.214, 3.931], [3.438, 3.51, 10.427], [4.24, 6.833, 10.616], [8.068, 9.522, 8.355], [7.527, 10.009, 0.555], [8.756, 9.772, 5.699], [8.029, 7.24, 6.167], [7.922, 2.012, 6.149], [1.33, 2.511, 0.864], [5.391, 4.771, 4.24], [2.73, 8.35, 2.672], [9.351, 5.681, 8.098], [8.207, 10.102, 3.176], [7.18, 0.711, 9.761], [10.812, 8.309, 2.644], [0.347, 2.808, 7.992], [1.768, 0.372, 3.199], [3.674, 0.744, 0.757], [0.904, 7.355, 10.889], [5.256, 8.348, 6.965], [7.319, 4.599, 1.176], [10.369, 0.564, 6.623], [1.042, 10.088, 8.055], [9.565, 1.961, 3.325], [3.578, 2.611, 3.118], [2.864, 8.252, 8.724], [5.925, 2.174, 0.702], [1.904, 5.851, 2.235], [4.265, 10.768, 3.751], [8.294, 3.376, 8.653], [0.557, 4.615, 10.455], [10.532, 0.113, 1.173], [6.955, 4.794, 6.325], [10.917, 8.203, 5.351], [0.792, 6.002, 7.303], [0.757, 3.364, 3.205], [6.191, 10.657, 6.043], [3.285, 11.036, 6.291], [9.791, 0.888, 9.078], [9.832, 9.604, 10.203], [10.362, 3.603, 5.961], [2.577, 8.109, 5.437], [1.88, 2.303, 5.595], [2.475, 1.16, 8.93], [6.846, 7.362, 0.977], [6.119, 4.51, 9.825], [10.406, 5.869, 4.623], [2.092, 9.657, 0.422], [5.474, 2.355, 8.593], [4.753, 10.316, 9.169], [2.6, 3.832, 7.937], [6.662, 7.247, 9.056], [2.109, 5.278, 4.986], [4.828, 2.227, 5.851], [6.628, 1.814, 3.688], [4.912, 9.529, 1.305], [9.988, 4.753, 2.06], [10.49, 8.08, 7.949], [8.203, 7.266, 3.351], [5.842, 8.154, 4.256], [4.233, 4.643, 1.618], [4.733, 5.707, 7.821], [9.283, 6.927, 10.832]], "Sn": [[3.17, 10.278, 2.096], [0.309, 1.481, 2.406], [7.069, 2.681, 10.055], [0.763, 4.448, 1.378], [3.994, 2.676, 1.122], [7.14, 8.987, 6.702], [8.951, 0.329, 10.868], [9.978, 3.97, 4.031], [9.993, 6.631, 6.466], [9.501, 2.296, 7.443], [10.02, 10.112, 8.085], [1.295, 4.143, 6.468], [3.403, 1.329, 4.658], [4.37, 4.0, 8.71], [9.43, 8.724, 4.042], [4.68, 7.482, 8.702], [6.475, 3.235, 5.186]]}}, "run_times": ["melt and quench on the learned potential PET-MAD-S 1.6, 6 runs (101 atoms): 7,774 to 11,897 s each on 4 vCPUs (Intel Xeon).", "r²SCAN response to a field in our DFT code, 4 runs (101 atoms): 29 to 35 s each on one H100."]}